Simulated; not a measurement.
{"material": "amorphous Hf₀.₉Si₀.₁O₂ on Ga₂AsP", "family": "amorphous insulators on silicon, germanium and other cubic channels", "design": {"channel": "Ga2AsP", "host": "Hf", "guest": "Si", "share": 0.1, "nitrogen": 0}, "what": "one cell of amorphous Hf₀.₉Si₀.₁O₂", "formula": "Hf30O66Si3", "method": "Quenched from the melt with the learned potential PET-MAD, which also gave the vibrations, and relaxed with its cell in r²SCAN (our DFT code). The gap with vibrations is from one snapshot, so its difference from the gap at rest is noisy. A gap is at Γ. It passes over one filled level for every 20 anions, and up to as many empty ones that are spread over fewer than ten atoms. The optical permittivity is from r²SCAN in VASP.", "check_against_measurements": {"summary": "This method failed its check, against internal photoemission from one group on 12 channels and photoemission from seven groups on silicon. Between channels, a change in the insulator's conduction edge over the channel's valence edge was 0.68 eV off (root mean square), where 0.5 was allowed and predicting no change gives 0.70. A change of insulator was 0.69 eV off for electrons, against 0.64, and 0.87 for holes, against 0.92. Without silica, both were about twice as far off as predicting no change. Against internal photoemission, the conduction edges of insulators other than silica lay 0.5 eV too low on silicon, on average, and 0.5 eV too high on germanium. Barriers for holes were 0.7 eV too high on average, and Al₂O₃'s and HfO₂'s on silicon 0.9 to 2.3 eV too high. Nine of the alloy channels weren't compared, SiGe among them. The channel's gap, which the barrier for electrons subtracts, is unchecked, as are the density, the permittivity and the bonds.", "properties": {}}, "caveats": ["By our own rule, a cell is partly crystallised if its cations' strongest Bragg peak is over half a perfect crystal's. Glassy ones have 0.15 to 0.4 of it, and some lie between.", "The hybrid's gaps of these glasses can miss those of real films by about 2 eV either way. Silica's is 9.9 eV against a measured 8.9 (Afanas'ev and Stesmans, 2000)."], "quench_ps": 13.8, "partly_crystallised": false, "density_g_cm3": 8.348, "optical_permittivity_zz": 3.948, "gap_ev": {"r2scan": 4.609, "hse06": 5.704, "dielectric_dependent_pbe0": 6.496, "dielectric_dependent_pbe0_with_vibrations": 6.187}, "cations": {"Hf": {"anions_around": 6.267, "median_bond_angstrom": 2.102}, "Si": {"anions_around": 4.0, "median_bond_angstrom": 1.627}}, "largest_force_left_ev_angstrom": 0.03, "structure_from_learned_potential": {"lattice_angstrom": [[10.911, 0.0, 0.0], [0.0, 10.911, 0.0], [0.0, 0.0, 10.911]], "sites_fractional": [["O", 0.0044, 0.3709, 0.5989], ["Hf", 0.0369, 0.9282, 0.9665], ["O", 0.7978, 0.6134, 0.0636], ["O", 0.0497, 0.4332, 0.3706], ["Hf", 0.7557, 0.6799, 0.531], ["Si", 0.9271, 0.6488, 0.1295], ["O", 0.0655, 0.0856, 0.8486], ["Hf", 0.2224, 0.6878, 0.8307], ["O", 0.892, 0.8128, 0.4932], ["O", 0.9061, 0.7052, 0.2634], ["Hf", 0.0664, 0.2602, 0.4651], ["O", 0.1131, 0.7185, 0.5116], ["O", 0.2091, 0.548, 0.9572], ["O", 0.1362, 0.0395, 0.0817], ["O", 0.9831, 0.3692, 0.8333], ["Hf", 0.757, 0.1716, 0.5655], ["Hf", 0.1961, 0.0759, 0.7157], ["Hf", 0.0172, 0.8154, 0.3561], ["O", 0.8404, 0.2047, 0.7296], ["Hf", 0.2882, 0.1614, 0.0134], ["O", 0.1174, 0.2795, 0.0214], ["O", 0.3335, 0.067, 0.8636], ["O", 0.3353, 0.3419, 0.9464], ["Hf", 0.0853, 0.3757, 0.1931], ["O", 0.1563, 0.1344, 0.5527], ["O", 0.1805, 0.9344, 0.3901], ["O", 0.4607, 0.2278, 0.7229], ["O", 0.681, 0.3741, 0.821], ["O", 0.6226, 0.8065, 0.4508], ["O", 0.7203, 0.3554, 0.5745], ["O", 0.9966, 0.2141, 0.2594], ["O", 0.4847, 0.2677, 0.309], ["Hf", 0.7333, 0.4629, 0.9743], ["O", 0.9668, 0.7578, 0.03], ["O", 0.6357, 0.6576, 0.8914], ["O", 0.7179, 0.8603, 0.9724], ["O", 0.0557, 0.6647, 0.7601], ["O", 0.4888, 0.4963, 0.3057], ["O", 0.9146, 0.1538, 0.4808], ["Si", 0.2731, 0.6735, 0.3019], ["Hf", 0.5431, 0.79, 0.0052], ["Hf", 0.9243, 0.2056, 0.8981], ["Hf", 0.4888, 0.0252, 0.7508], ["O", 0.5946, 0.7231, 0.1653], ["O", 0.6105, 0.0305, 0.5945], ["O", 0.1488, 0.7312, 0.2545], ["Hf", 0.5032, 0.1109, 0.2171], ["O", 0.0057, 0.522, 0.1275], ["Hf", 0.3531, 0.3685, 0.6601], ["Hf", 0.1033, 0.524, 0.5343], ["O", 0.3351, 0.7243, 0.6809], ["O", 0.2058, 0.24, 0.3212], ["O", 0.2099, 0.4994, 0.7068], ["O", 0.4625, 0.3861, 0.5124], ["O", 0.6062, 0.618, 0.6164], ["O", 0.8767, 0.0539, 0.0], ["O", 0.6869, 0.5689, 0.3904], ["Hf", 0.9797, 0.793, 0.6608], ["Hf", 0.5241, 0.2988, 0.8836], ["O", 0.7931, 0.7525, 0.701], ["O", 0.4788, 0.195, 0.0422], ["O", 0.2204, 0.2624, 0.7521], ["Hf", 0.6156, 0.3927, 0.4108], ["O", 0.529, 0.9596, 0.0752], ["O", 0.723, 0.2456, 0.3768], ["O", 0.9325, 0.8746, 0.8229], ["O", 0.2675, 0.4206, 0.18], ["Hf", 0.8503, 0.4207, 0.6992], ["Si", 0.6165, 0.9565, 0.4572], ["O", 0.5112, 0.0006, 0.3658], ["O", 0.3656, 0.6499, 0.187], ["O", 0.5489, 0.4451, 0.0198], ["O", 0.3239, 0.087, 0.1851], ["O", 0.5153, 0.8565, 0.8118], ["Hf", 0.506, 0.6554, 0.7554], ["O", 0.7498, 0.0118, 0.424], ["Hf", 0.8396, 0.1167, 0.2977], ["O", 0.8377, 0.5462, 0.8375], ["Hf", 0.5375, 0.6738, 0.3212], ["O", 0.8186, 0.307, 0.0174], ["O", 0.9028, 0.5704, 0.5769], ["O", 0.3674, 0.7563, 0.3927], ["O", 0.3517, 0.9841, 0.6286], ["O", 0.2532, 0.5554, 0.3922], ["Hf", 0.3737, 0.5142, 0.0496], ["Hf", 0.3377, 0.3816, 0.3569], ["Hf", 0.8195, 0.7274, 0.8857], ["Hf", 0.6906, 0.036, 0.0076], ["O", 0.1846, 0.8439, 0.906], ["Hf", 0.2664, 0.8451, 0.5395], ["O", 0.4496, 0.4768, 0.7759], ["O", 0.1262, 0.9083, 0.6524], ["O", 0.6178, 0.1175, 0.8609], ["O", 0.4025, 0.673, 0.9387], ["O", 0.9723, 0.9768, 0.2736], ["Hf", 0.1586, 0.3944, 0.8646], ["O", 0.6964, 0.1017, 0.1804], ["Hf", 0.1499, 0.0669, 0.2624], ["O", 0.2289, 0.3695, 0.515]]}, "structure_after_r2scan": {"lattice_angstrom": [[10.934, 0.191, 0.037], [0.191, 10.868, 0.011], [0.037, 0.011, 10.876]], "sites_fractional": [["O", 0.0063, 0.3679, 0.6023], ["Hf", 0.034, 0.9304, 0.9703], ["O", 0.8057, 0.6118, 0.0615], ["O", 0.0488, 0.4332, 0.3739], ["Hf", 0.7595, 0.683, 0.5297], ["Si", 0.93, 0.6514, 0.1305], ["O", 0.0583, 0.0907, 0.8525], ["Hf", 0.2189, 0.6857, 0.8281], ["O", 0.8907, 0.8185, 0.4947], ["O", 0.9062, 0.7097, 0.2646], ["Hf", 0.0668, 0.2571, 0.468], ["O", 0.1112, 0.7206, 0.5169], ["O", 0.2062, 0.5485, 0.9562], ["O", 0.1417, 0.0377, 0.078], ["O", 0.9781, 0.3575, 0.8357], ["Hf", 0.7587, 0.1689, 0.5559], ["Hf", 0.1947, 0.0747, 0.7238], ["Hf", 0.0153, 0.8203, 0.3561], ["O", 0.839, 0.196, 0.7182], ["Hf", 0.292, 0.1629, 0.0128], ["O", 0.1309, 0.2833, 0.0288], ["O", 0.3364, 0.0641, 0.8632], ["O", 0.3382, 0.3435, 0.9422], ["Hf", 0.0911, 0.3756, 0.1963], ["O", 0.159, 0.1347, 0.56], ["O", 0.1754, 0.9374, 0.3912], ["O", 0.4615, 0.225, 0.7251], ["O", 0.6888, 0.3659, 0.824], ["O", 0.6254, 0.8089, 0.4478], ["O", 0.7199, 0.3544, 0.5737], ["O", 0.0004, 0.2143, 0.2546], ["O", 0.4886, 0.2688, 0.3107], ["Hf", 0.7297, 0.4678, 0.9743], ["O", 0.9681, 0.76, 0.0312], ["O", 0.637, 0.6517, 0.892], ["O", 0.7155, 0.8524, 0.9727], ["O", 0.0447, 0.6717, 0.7704], ["O", 0.4868, 0.5002, 0.3151], ["O", 0.9179, 0.149, 0.4717], ["Si", 0.2736, 0.6732, 0.3017], ["Hf", 0.54, 0.7855, 0.0042], ["Hf", 0.9038, 0.2009, 0.8915], ["Hf", 0.4904, 0.0232, 0.7476], ["O", 0.5944, 0.7144, 0.1625], ["O", 0.6131, 0.0298, 0.5913], ["O", 0.1489, 0.7354, 0.2555], ["Hf", 0.5024, 0.1123, 0.2185], ["O", 0.0152, 0.5264, 0.1302], ["Hf", 0.3517, 0.3682, 0.6641], ["Hf", 0.1004, 0.5241, 0.5327], ["O", 0.3347, 0.7222, 0.6798], ["O", 0.2061, 0.2411, 0.3239], ["O", 0.2042, 0.5019, 0.7106], ["O", 0.4624, 0.3832, 0.5168], ["O", 0.615, 0.6177, 0.6189], ["O", 0.8709, 0.0539, 0.0066], ["O", 0.6885, 0.5702, 0.3909], ["Hf", 0.9783, 0.8028, 0.663], ["Hf", 0.5281, 0.297, 0.8832], ["O", 0.7947, 0.7562, 0.7006], ["O", 0.4819, 0.1928, 0.0403], ["O", 0.2194, 0.2617, 0.7572], ["Hf", 0.6164, 0.397, 0.4141], ["O", 0.5261, 0.955, 0.0781], ["O", 0.7302, 0.2544, 0.3688], ["O", 0.9269, 0.8836, 0.8256], ["O", 0.2726, 0.4204, 0.1829], ["Hf", 0.849, 0.4185, 0.6961], ["Si", 0.6186, 0.9593, 0.4532], ["O", 0.5076, 0.0022, 0.367], ["O", 0.3645, 0.6491, 0.1848], ["O", 0.5472, 0.4439, 0.0184], ["O", 0.3243, 0.0915, 0.185], ["O", 0.5159, 0.8533, 0.8104], ["Hf", 0.5072, 0.6538, 0.7551], ["O", 0.7478, 0.0173, 0.4137], ["Hf", 0.8415, 0.1213, 0.2855], ["O", 0.8363, 0.5432, 0.8326], ["Hf", 0.5387, 0.6746, 0.3215], ["O", 0.8186, 0.312, 0.0242], ["O", 0.9043, 0.5684, 0.5745], ["O", 0.3653, 0.7545, 0.3929], ["O", 0.3527, 0.9807, 0.6298], ["O", 0.2502, 0.556, 0.3928], ["Hf", 0.3699, 0.5132, 0.0467], ["Hf", 0.339, 0.3803, 0.3613], ["Hf", 0.8258, 0.7256, 0.8832], ["Hf", 0.6854, 0.0273, 0.0095], ["O", 0.181, 0.8467, 0.8995], ["Hf", 0.2643, 0.8467, 0.5405], ["O", 0.4522, 0.4763, 0.7732], ["O", 0.125, 0.9124, 0.6544], ["O", 0.6223, 0.1117, 0.8595], ["O", 0.3997, 0.673, 0.9364], ["O", 0.9731, 0.9773, 0.2632], ["Hf", 0.151, 0.3926, 0.8683], ["O", 0.6915, 0.0998, 0.1797], ["Hf", 0.1502, 0.0684, 0.2581], ["O", 0.2297, 0.3681, 0.5185]]}, "run_times": ["r²SCAN and HSE06 on the channel's crystal in our DFT code (8 atoms): 49 s on 16 vCPUs (AMD EPYC).", "melt, quench and vibrations of the glass with PET-MAD, 6 runs (99 atoms): 1,576 to 2,757 s each on 4 vCPUs (AMD EPYC).", "r²SCAN relaxation of the glass in our DFT code, 6 runs (99 atoms): 158 to 299 s each on 16 vCPUs (AMD EPYC, Intel Xeon).", "levels of the glass in our DFT code, once with HSE06 and twice with dielectric-dependent PBE0, 6 runs (99 atoms): 419 to 753 s each on 16 vCPUs (AMD EPYC, Intel Xeon).", "melt and quench of the insulator on the channel with PET-MAD, 10 runs (220 atoms): 624 to 1,496 s each on 16 vCPUs (AMD EPYC, Intel Xeon).", "r²SCAN relaxation of the stack in our DFT code, 10 runs (220 atoms): 265 to 751 s each on 16 vCPUs (AMD EPYC, Intel Xeon)."]}